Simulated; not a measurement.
{"formula": "Y8GaP3Te4", "space_group": "R-3m", "property": "plasma frequency and Fermi velocity", "method": {"name": "r²SCAN+rVV10", "program": "The DFT code and BoltzTraP2 26.3.1", "known_error": "In our tests on 28 metals, its plasma frequencies missed the measured ones by 13% in the median and were mostly too high, most of all in the magnets Fe and FeSn, at 1.7 and 2.6 times the measured."}, "notes": ["BoltzTraP2 interpolated the bands from 417 irreducible k-points. The sums over the Fermi surface are at 300 K, without spin–orbit coupling. The plasma frequency is Drude's, unscreened. All electrons are taken to have one mean free path λ, which isn't calculated. Correlations that make electrons heavier are left out."], "values": {"plasma_frequency_eV": 3.04, "rms_fermi_velocity_1e5_m_per_s": 5.43, "resistivity_times_mean_free_path_1e-16_ohm_m2": 29.8, "lowest_plasma_frequency_eV": 2.49, "highest_plasma_frequency_eV": 3.29, "resistivity_times_mean_free_path_along_best_axis_1e-16_ohm_m2": 25.9, "resistivity_times_mean_free_path_along_worst_axis_1e-16_ohm_m2": 42.2}, "structure": {"cell": {"a": 8.302, "c": 21.047}, "sites": [["Y", "6c", 0, 0, 0.2627], ["Y", "18h", 0.1667, 0.8333, 0.5945], ["Ga", "3a", 0, 0, 0], ["P", "9e", 0.5, 0, 0], ["Te", "3b", 0, 0, 0.5], ["Te", "9d", 0.5, 0, 0.5]], "relaxed_in": "r²SCAN+rVV10", "starting_structure": "a calculated one from the Alexandria database"}, "ground_state": {"method": "r²SCAN+rVV10", "program": "dft", "energy_above_hull_meV_per_atom": 23, "magnetic_order": "none"}, "notes_on_the_results": {"notes": ["The plasma frequency is 3.29 eV in the ab plane and 2.49 along c, with a root mean square of 3.04. On their own k-mesh, these sums have 0.31 states per eV and atom at the Fermi level.", "The resistivity times λ is 25.9 × 10⁻¹⁶ Ω m² in the ab plane and 42.2 along c, with a harmonic mean of 29.8."]}, "run_times": {"this_property": ["r²SCAN+rVV10 single point with band energies, 7 runs (16 atoms, 5×5×5 k-mesh): from 10 s (bands at 32 k-points) to 47 s (bands at 417 k-points) on 16 vCPUs, summing to 3.2 min.", "BoltzTraP2, band interpolation and Boltzmann transport, 4 runs (16 atoms): from 2 s (3 bands, 32 irreducible k-points) to 3 s (4 bands, 417 irreducible k-points) on 4 vCPUs (Intel Xeon), summing to 9 s.", "Together these used 52 vCPU-minutes."]}}